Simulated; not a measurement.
{"formula": "Cu4HfSe4", "space_group": "I-42m", "property": "elastic stiffness", "method": {"name": "r²SCAN, from the stresses under strains of about 1% with the atoms relaxed, at 0 K", "program": "dft", "known_error": "In our tests of r²SCAN on semiconductors and insulators without moments, the bulk modulus was typically 6% from the measured one (167 crystals), and the shear modulus 4%, mostly too high (57)."}, "notes": ["The constants are the independent ones, in Voigt's notation, with x along a and y in the plane of a and b.", "The first three moduli are a polycrystal's, as Hill's means of Reuss's and Voigt's bounds, and they give the sound speeds and the Debye temperature. The hydrostatic bulk modulus is a single crystal's, in the limit of zero pressure. The minimum conductivity is Cahill's estimate of what vibrations alone would carry in the same solid fully disordered, at high temperature, and isn't the crystal's.", "An elastically stable crystal can still have unstable vibrations.", "The values leave out spin–orbit coupling.", "The remaining notes are on the crystal's structure and ground state.", "r²SCAN puts Cu's and Ag's filled d levels too high, so such a compound's gap is typically 0.6 to 1.1 eV too narrow, and can close."], "values": {"bulk_modulus_GPa": 66.2, "shear_modulus_GPa": 31.4, "young_modulus_GPa": 81.4, "poisson_ratio": 0.3, "elastically_stable": true, "elastic_constants_GPa": {"C11": 103, "C12": 43.5, "C13": 50.9, "C33": 100, "C44": 32.9, "C66": 40.2}, "density_g_per_cm3": 6.68, "hydrostatic_bulk_modulus_GPa": 66.2, "bulk_modulus_bounds_GPa": [66.2, 66.2], "shear_modulus_bounds_GPa": [31.0, 31.9], "universal_anisotropy_index": 0.14, "bulk_over_shear_modulus": 2.11, "young_moduli_along_x_y_z_GPa": [72.8, 72.8, 64.9], "linear_compressibilities_along_x_y_z_per_TPa": [5.21, 5.21, 4.68], "longitudinal_sound_speed_km_per_s": 4.02, "transverse_sound_speed_km_per_s": 2.17, "mean_sound_speed_km_per_s": 2.42, "debye_temperature_K": 263, "minimum_lattice_thermal_conductivity_W_per_m_K": 0.62}, "structure": {"cell": {"a": 5.704, "c": 11.436}, "sites": [["Cu", "4c", 0, 0.5, 0], ["Cu", "4e", 0, 0, 0.2449], ["Hf", "2a", 0, 0, 0], ["Se", "8i", 0.2446, 0.2446, 0.3729]], "relaxed_in": "r²SCAN", "starting_structure": "a calculated one from the Alexandria database"}, "ground_state": {"method": "r²SCAN", "program": "dft", "energy_above_hull_meV_per_atom": 48, "magnetic_order": "none"}, "run_times": {"this_property": ["r²SCAN relaxation in a fixed cell for the elastic constants, 2 runs (9 atoms, 5×5×5 k-mesh, 4 steps): 21 s each on 16 vCPUs (AMD EPYC).", "r²SCAN relaxation in a fixed cell for the elastic constants, 3 runs (9 atoms, 5×5×5 k-mesh): from 25 s (3 steps) to 47 s (4 steps) on 4 vCPUs (AMD EPYC), summing to 1.9 min.", "Together these used 19 vCPU-minutes."]}}